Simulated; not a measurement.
{"formula": "FeF3", "space_group": "Pm-3m", "property": "quasiparticle band gap", "method": {"name": "G₀W₀ from r²SCAN, without phonons or spin–orbit coupling, but for the values that name the coupling", "program": "VASP 6.6.1", "known_error": "In our tests on 16 magnetic insulators of 3d metals, G₀W₀ from r²SCAN missed the measured gap, mostly an optical one, by 0.35 eV on average and by 1.1 at worst, and was usually too narrow."}, "notes": ["The d orbitals of Fe are filled as in the ground state, but neither r²SCAN nor G₀W₀ has a U.", "Whether the gap is direct is judged in the zone of the magnetic cell, which is twice as large as the crystal's primitive cell and folds its bands.", "Excitations within a partly filled d shell can absorb light far below this gap.", "VASP gives the quasiparticle levels, in the ground state's magnetic order, and our own scripts extrapolate them in k-points and basis and interpolate them between k-points.", "The remaining notes are on the crystal's structure and ground state.", "r²SCAN+U can choose the wrong magnetic order, or give one to a crystal that really has none."], "caution": "Some of these results are doubtful; see the notes after them.", "values": {"band_gap_eV": 5.91, "gap_type": "direct, or nearly so", "least_direct_gap_eV": 5.91, "numerical_error_eV": 0.08, "band_gap_with_spin_orbit_eV": 5.89, "band_gap_in_r²SCAN_eV": 3.12, "quasiparticle_weight_at_valence_top": 0.73, "quasiparticle_weight_at_conduction_bottom": 0.66}, "structure": {"cell": {"a": 3.855}, "sites": [["Fe", "1a", 0, 0, 0], ["F", "3d", 0.5, 0, 0]], "relaxed_in": "r²SCAN+U (U = 2.5 eV on Fe)", "starting_structure": "a calculated one from the Materials Project"}, "ground_state": {"method": "r²SCAN+U", "program": "our DFT code", "energy_above_hull_meV_per_atom": 9, "band_gap_eV": 4.29, "magnetic_order": "antiferromagnetic"}, "notes_on_the_results": {"notes": ["Other k-points, in another valley or along a flat band, lie so near an edge in energy that whether the gap is direct is too close to tell.", "By their charge within the atoms' spheres, the states at the top are 46% Fe d and 46% F p, and those at the bottom 86% Fe d. In these runs r²SCAN's own gap is 3.12 eV. The electrons' permittivity ε∞, in the RPA on r²SCAN's orbitals, is 2.8 on the finest mesh. The quasiparticles' weights Z are 0.73 at the top and 0.66 at the bottom.", "Convergence: meshes of 8 and 32 k-points, with the screening and the empty bands cut off at 100 eV, put the two edge states 6.38 eV apart. Extrapolating the mesh changes that by 0.00 eV, and extrapolating the basis by −0.47 eV. These steps are numerical, and only their sum is G₀W₀'s gap. The basis's effect was found on a coarse mesh, with cutoffs of up to 400 eV, and carried to these states by a fit on their orbitals. The gap's numerical error is about ±0.08 eV, mostly from the basis.", "With spin–orbit coupling and the spins along c, the gap is 5.89 eV. The shifts are those of like states in PBEsol+U, at the edges' k-points and others near them in energy. They are found in a fixed potential, so any reordering of the d orbitals is left out. Self-consistent r²SCAN+U was tried first, but didn't finish, or didn't reach this state or find its like levels.", "The remaining notes are on the crystal's structure and ground state.", "The crystal's relaxation began in space group P321 with 12 atoms in the primitive cell, and ended within 0.03 Å of the higher symmetry of space group Pm-3m.", "The crystal lies 9 meV per atom above another structure of this formula, a measured one (COD 1000476) in space group R-3c."]}, "run_times": {"this_property": ["Our DFT code, r²SCAN+U single point with band energies (8 atoms, 7×7×7 k-mesh, bands at 1 k-point, spin-polarised): 8 s on 4 vCPUs (Intel Xeon)."]}}